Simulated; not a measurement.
{"formula": "Pd2CuSn", "space_group": "Pmmn", "property": "electric field gradients and quadrupole couplings", "method": {"name": "r²SCAN", "program": "our DFT code", "known_error": "In our tests on 74 crystals, 83 quadrupole couplings of various elements lay typically 10% from the measured ones, and within 25% four times in five, though small ones can be far off."}, "notes": ["The gradients are for atoms at rest. Vzz is the tensor's principal value of largest size. A coupling is the size of eQVzz/h, for the isotope's tabulated quadrupole moment Q (Stone, IAEA, INDC(NDS)-0833, 2021).", "Spin–orbit coupling is left out, which can move the gradients at and beside Sn. In our tests it moved some heavy elements' by next to nothing, and Bi's in Bi₂Se₃ by over half.", "The gradient at Pd is what is left of large parts that cancel. In our repeats of gradients over 0.3 × 10²¹ V/m² that passed our other checks, our DFT code's and VASP's sizes differed by over a quarter at 3 of 36 sites of Pd and 12 of 55 of Pt."], "caution": "Some of these results are doubtful; see the notes after them.", "structure": {"origin_choice": 2, "cell": {"a": 4.576, "b": 5.754, "c": 4.663}, "sites": [["Pd", "4e", 0.25, 0.0003, 0.2055], ["Cu", "2a", 0.25, 0.25, 0.7099], ["Sn", "2b", 0.25, 0.75, 0.7037]], "relaxed_in": "r²SCAN", "starting_structure": "a calculated one from the Alexandria database"}, "values": {"sites": {"Pd": {"Vzz_1e21_V_per_m2": -2.15, "asymmetry": 0.65, "isotope": "105Pd", "quadrupole_coupling_size_MHz": 34.3, "highest_NQR_line_MHz": 9.61}, "Cu": {"Vzz_1e21_V_per_m2": 1.33, "asymmetry": 0.24, "Vzz_axis": "along b (towards a neighbouring Sn)", "isotope": "63Cu", "quadrupole_coupling_size_MHz": 7.1, "highest_NQR_line_MHz": 3.58}, "Sn": {"Vzz_1e21_V_per_m2": 3.45, "asymmetry": 0.02}}}, "ground_state": {"method": "r²SCAN", "program": "our DFT code", "energy_above_hull_meV_per_atom": 10, "magnetic_order": "none"}, "notes_on_the_results": {"notes": ["By Löwdin's projections, Cu's d orbitals hold 9.79 electrons, and dxy + dx²−y² − (dxz + dyz)/2 − dz² is +0.01, with z along the axis of Vzz. These counts move charge from anions to cations, so they compare only between sites with like neighbours, and to about 0.03 electron. A positive imbalance makes Vzz more positive, but uneven p orbitals, which aren't counted, often outweigh it.", "At Pd and Sn, a coarser mesh of k-points may change the gradient by up to a quarter, or by 0.04 × 10²¹ V/m² where it is small."]}, "run_times": {"this_property": ["Our DFT code, r²SCAN single point with electric field gradients, 2 runs (8 atoms): 9 s (1,440 k-points) and 52 s (3,120 k-points) on 16 vCPUs.", "Our DFT code, r²SCAN single point (8 atoms, 756 k-points): 49 s on 4 vCPUs (Intel Xeon).", "Together these used 20 vCPU-minutes."]}}